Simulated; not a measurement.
{"formula": "La4NiAu", "space_group": "P2_1/m", "property": "plasma frequency and Fermi velocity", "method": {"name": "r²SCAN", "program": "The DFT code and BoltzTraP2 26.3.1", "known_error": "In our tests on 28 metals, its plasma frequencies missed the measured ones by 13% in the median and were mostly too high, most of all in the magnets Fe and FeSn, at 1.7 and 2.6 times the measured."}, "notes": ["BoltzTraP2 interpolated the bands from 1195 irreducible k-points. The sums over the Fermi surface are at 300 K, without spin–orbit coupling. The plasma frequency is Drude's, unscreened. All electrons are taken to have one mean free path λ, which isn't calculated. Correlations that make electrons heavier are left out.", "These are the figures of the magnetic order that is given, and can change much with that order."], "caution": "The crystal's structure or ground state is in some doubt; see the notes after the results.", "structure": {"cell": {"a": 6.497, "b": 7.279, "c": 8.049, "beta": 108.28}, "sites": [["La", "2e", 0.0608, 0.25, 0.4108], ["La", "2e", 0.0684, 0.25, 0.8744], ["La", "4f", 0.4871, 0.004, 0.2672], ["Ni", "2e", 0.7149, 0.25, 0.5553], ["Au", "2e", 0.7153, 0.25, 0.0546]], "relaxed_in": "r²SCAN", "starting_structure": "a calculated one from the Alexandria database"}, "values": {"plasma_frequency_eV": 2.16, "rms_fermi_velocity_1e5_m_per_s": 2.48, "resistivity_times_mean_free_path_1e-16_ohm_m2": 28.3, "lowest_plasma_frequency_eV": 1.86, "highest_plasma_frequency_eV": 2.4, "resistivity_times_mean_free_path_along_best_axis_1e-16_ohm_m2": 22.3, "resistivity_times_mean_free_path_along_worst_axis_1e-16_ohm_m2": 35.4}, "ground_state": {"method": "r²SCAN", "program": "dft", "energy_above_hull_meV_per_atom": 30, "magnetic_order": "antiferromagnetic"}, "notes_on_the_results": {"notes": ["The plasma frequency is 2.40 eV at 4° from the normal to the ab plane, 2.16 along b and 1.86 at 4° from a, with a root mean square of 2.16. On their own k-mesh, these sums have 0.87 states per eV and atom at the Fermi level.", "The resistivity times λ is 22.3 × 10⁻¹⁶ Ω m² at 7° from the normal to the ab plane, 30.1 along b and 35.4 at 7° from a, with a harmonic mean of 28.3.", "The remaining notes are on the crystal's structure and ground state.", "DFT often gives a metal weak moments that the real one lacks, so this one's may not be real."]}, "run_times": {"this_property": ["r²SCAN single point with band energies, 8 runs (12 atoms, 252 k-points, spin-polarised): from 2.2 min (bands at 66 k-points) to 10 min (bands at 176 k-points) on 16 vCPUs, summing to 38 min.", "BoltzTraP2, band interpolation and Boltzmann transport, 4 runs (12 atoms, 18 bands): from 3 s (66 irreducible k-points) to 12 s (1,195 irreducible k-points) on 4 vCPUs (AMD EPYC), summing to 25 s.", "Together these used 10 vCPU-hours."]}}